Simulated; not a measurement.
{"conductor": "Cu (fcc)", "grain_boundary": "asymmetric 70.5° tilt boundary about [110], (0 0 1)/(-2 2 1)", "series": ["Asymmetric tilt boundaries about [110] in Cu (fcc)", "The asymmetric 70.5° tilt boundary about [110], (0 0 1)/(-2 2 1) in cubic conductors"], "method_of_the_energies": "Plane-wave PAW DFT in our DFT code, at 0 K, without vibrations or spin–orbit coupling. The periodic cell has 156 atoms, and two boundaries about 16 Å apart, which an inversion makes alike. r²SCAN relaxed its atoms (to 0.015 eV/Å, on a coarser mesh, and without the program's test for saddles) and its third vector. The energies are single points on a mesh of 160 k-points in the whole zone, in 2 layers along the normal, with a Gaussian smearing of 0.15 eV extrapolated to none, and with the search for lower electronic states on. Those in PBEsol and RPBE are on r²SCAN's structures, scaled evenly to each method's own bulk volume. The plane waves fade out smoothly around 450 eV in r²SCAN, 450 eV in PBEsol and 450 eV in RPBE. The boundary's energy is the excess over the perfect crystal, on the same k-points in the plane, so that much of their error cancels.", "method_of_the_resistance": "Landauer transmission at zero bias between two semi-infinite perfect crystals, from plane-wave PAW DFT in our DFT code, in r²SCAN, PBEsol and LAK (the meta-GGA of Lebeda, Aschebrock and Kümmel), all on one structure. The junction's potential comes from a slab of 231 atoms, with about 15 Å or more of each crystal, k-points that span 38 Å or more, a Gaussian smearing of 0.1 eV and no search for lower electronic states. Each crystal's potential comes from a bulk run of its own. The plane waves fade out smoothly around 450 eV in r²SCAN, 360 eV in PBEsol and 570 eV in LAK. The conductance per area, G, is averaged over the electrons' energies at 300 K, with the atoms at rest, and is summed over 74 inequivalent k-points in r²SCAN, on a fixed mesh of 12×12. With G₁ and G₂ the perfect crystals' ballistic conductances, the specific resistance is 1/G − (1/G₁ + 1/G₂)/2, a formula that takes the arriving electrons' directions to be randomised. 1 fΩ m² is 10⁻¹⁵ Ω m². The junction is one boundary of the periodic cell, cut midway to the next on each side, and not relaxed again. The program's second, refined self-consistent run was left out.", "structure_found_by": "Learned potentials only proposed the structures. 2 independent searches, and one more from their best, made 3,744 trials on the learned NEP89 and PET-MAD-XS, many with annealing, that varied the grains' slide and the boundary's number of atoms. The learned PET-MAD ranked the best. r²SCAN relaxed 5 candidates, and this is the lowest that ended soundly, as the relaxation's mesh ranked them. No larger repeat was tried, and the search kept the boundary to a layer about 10 Å thick.", "tests": "These tests began from our usual meshes, which have a single layer of k-points along the normal. We tested one randomly drawn high-angle boundary in each of nine conductors, in r²SCAN. Grains about 1.7 times as thick changed the energy by at most 3%. Outside MoSi2, they changed the resistance by 4% in Cu and by under 2% in the rest. In six, 18 Å of each crystal in place of 11, and a finer sum over k-points, each changed the resistance by under 1%. MoSi2's changed by 7% with a longer slab and by 2% with a finer sum. Searches twice as long, from other seeds, changed the energy by at most 1.9% for eight boundaries in elemental metals and eight in compounds, but two of their resistances by 5 and 9%. For one boundary each in CoAl, RhAl, IrAl, NiSi and NiSi2, 22 Å of each crystal in place of 15 changed the resistance by at most 0.4%, though a crystal's potential had strayed by up to 0.5 eV. On 15 ordered grain boundaries in 11 conductors, 25 Å of each crystal in the slab changed the resistance by at most 0.5%. As a second code, SIESTA with TBtrans repeated 21 of our smaller general boundaries and faults in PBEsol, on the same structures and by the same formula. Of those, 9 had guests, and all were drawn at random. Our DFT code's whole resistance differed from SIESTA's by a median 0.9%, and by at most 19%.", "lab_check": "This method missed its lab check. As a share of what measured polycrystals show for each boundary crossed, which is itself uncertain by up to twofold, the median resistance of three to five clean general boundaries was about 110% in Al, 30% in Cu and 30% in Ni. Against less certain measurements it was about 110% in Ag, 50% in Au and 90% in Mo. In Zn the search gave too few boundaries to compare. Earlier studies by this method missed too, as real boundaries in bulk metals resisted more than the calculated ones. These energies haven't been compared with measurements.", "geometry": {"chosen": "As one of a series of tilts about [110], with unlike planes on the two sides.", "lower grain": {"plane": "(0 0 1)", "along_x": "[-1 -1 0]"}, "upper grain": {"plane": "(-2 2 1)", "along_x": "[-1 -1 0]"}, "disorientation_deg": 60.0, "that_smallest_equivalent_rotation's_axis_from_the_boundary's_normal_deg": 55, "sigma": 3, "largest_strain_of_either_grain_in_the_plane_percent": 0.0, "r²SCAN_lattice_constants_A": [3.576, 3.576, 3.576]}, "energy_J_m2": {"r²SCAN": 0.64, "PBEsol": 0.66, "RPBE": 0.52}, "resistance": {"r²SCAN": {"specific_resistance_fOhm_m2": 0.124, "conductance_per_fOhm_m2": 0.9858, "perfect_crystal's_ballistic_conductance_per_fOhm_m2": {"lower grain": 1.11, "upper grain": 1.14}, "percent_of_channels_reflected": {"lower grain": 11.3, "upper grain": 13.2}, "percent_that_must_reflect_for_want_of_a_channel_at_the_same_wavevector_of_this_cell": {"lower grain": 4.0, "upper grain": 6.0}, "change_in_the_resistance_on_every_other_k_point_percent": 10.9}, "PBEsol": {"specific_resistance_fOhm_m2": 0.124, "conductance_per_fOhm_m2": 0.9871, "perfect_crystal's_ballistic_conductance_per_fOhm_m2": {"lower grain": 1.11, "upper grain": 1.14}, "percent_of_channels_reflected": {"lower grain": 11.3, "upper grain": 13.1}, "percent_that_must_reflect_for_want_of_a_channel_at_the_same_wavevector_of_this_cell": {"lower grain": 4.0, "upper grain": 6.0}, "change_in_the_resistance_on_every_other_k_point_percent": 9.6}, "LAK": {"specific_resistance_fOhm_m2": 0.127, "conductance_per_fOhm_m2": 0.9813, "perfect_crystal's_ballistic_conductance_per_fOhm_m2": {"lower grain": 1.11, "upper grain": 1.13}, "percent_of_channels_reflected": {"lower grain": 11.4, "upper grain": 13.5}, "percent_that_must_reflect_for_want_of_a_channel_at_the_same_wavevector_of_this_cell": {"lower grain": 4.0, "upper grain": 6.0}, "change_in_the_resistance_on_every_other_k_point_percent": 8.2}}, "its_range_across_methods_as_percent_of_their_mean": 2.3, "resistivity_that_one_such_boundary_across_a_line_every_10_nm_would_add_uOhm_cm": {"r²SCAN": 1.24, "PBEsol": 1.24, "LAK": 1.27}, "resistance_over_that_of_a_wall_that_scatters_every_electron_at_random": {"r²SCAN": 0.14, "PBEsol": 0.14, "LAK": 0.14}, "another_form_of_this_boundary": {"about": "In r²SCAN, the next form, as the relaxation's mesh ranked them.", "energy_J_m2": 0.86, "specific_resistance_fOhm_m2": 0.149}, "the_boundary": {"about": "In r²SCAN, against the perfect crystal with as many atoms. An atom is disturbed if its dozen or so nearest neighbours lie, as a root mean square, over 0.25 Å from their places on either side.", "repeat's_area_A2": 57.5, "excess_volume_A3_per_A2": 0.17, "disturbed_atoms_per_nm2": 36.5, "thickness_of_their_layer_A": 3.4, "change_in_pairs_within_3.05_A_per_nm2": {"Cu–Cu": -8.7}, "shortest_distances_A": {"Cu–Cu": {"here": 2.41, "in_the_bulk": 2.53}}, "roomiest_hole's_distance_to_its_atoms_A": {"here": 1.9, "in_the_bulk": 1.79}}, "structure": {"repeat_in_the_plane_A": [[7.5851, 0.0, 0.0], [0.0, 7.5851, 0.0]], "lower_crystal": {"fills_the_heights_below_A": -0.894, "vectors_A": [[0.0, -2.5284, 0.0], [2.5284, 0.0, 0.0], [-1.2642, 1.2642, 1.7878]], "atoms_A": [["Cu", 5.057, 3.793, 0.0]]}, "atoms_between_A": [["Cu", 2.529, 6.312, -0.006], ["Cu", 5.057, 6.312, -0.006], ["Cu", 0.0, 6.312, -0.006], ["Cu", 5.057, 3.793, 0.0], ["Cu", 0.0, 3.793, 0.0], ["Cu", 2.528, 3.793, 0.0], ["Cu", 5.057, 1.273, 0.006], ["Cu", 2.528, 1.273, 0.006], ["Cu", 0.0, 1.273, 0.006], ["Cu", 6.321, -0.007, 1.771], ["Cu", 3.793, -0.007, 1.771], ["Cu", 1.264, -0.006, 1.771], ["Cu", 1.264, 5.055, 1.79], ["Cu", 3.793, 5.055, 1.79], ["Cu", 6.321, 5.055, 1.79], ["Cu", 6.321, 2.537, 1.801], ["Cu", 3.793, 2.537, 1.801], ["Cu", 1.264, 2.537, 1.801], ["Cu", 0.0, 1.239, 3.553], ["Cu", 2.529, 1.239, 3.553], ["Cu", 5.057, 1.239, 3.553], ["Cu", 5.057, 6.329, 3.571], ["Cu", 0.0, 6.329, 3.571], ["Cu", 2.528, 6.329, 3.572], ["Cu", -0.001, 3.813, 3.598], ["Cu", 5.056, 3.812, 3.599], ["Cu", 2.528, 3.812, 3.599], ["Cu", 1.264, 2.476, 5.3], ["Cu", 3.792, 2.475, 5.301], ["Cu", 6.321, 2.476, 5.301], ["Cu", 1.263, 5.127, 5.391], ["Cu", 6.32, 5.128, 5.391], ["Cu", 3.791, 5.127, 5.391], ["Cu", 1.264, 7.575, 5.397], ["Cu", 6.321, 7.575, 5.397], ["Cu", 3.793, 7.575, 5.397], ["Cu", 2.527, 3.737, 6.968], ["Cu", 5.055, 3.737, 6.968], ["Cu", -0.001, 3.737, 6.968], ["Cu", 2.529, 1.259, 7.174], ["Cu", 5.058, 1.26, 7.174], ["Cu", 0.001, 1.26, 7.173], ["Cu", 2.526, 6.415, 7.331], ["Cu", -0.003, 6.415, 7.332], ["Cu", 5.054, 6.415, 7.333], ["Cu", 1.26, 4.812, 8.722], ["Cu", 3.789, 4.811, 8.722], ["Cu", 6.317, 4.811, 8.722], ["Cu", 2.52, 2.629, 9.168], ["Cu", -0.008, 2.629, 9.168], ["Cu", 5.049, 2.629, 9.168], ["Cu", 6.316, 0.388, 9.285], ["Cu", 1.26, 0.387, 9.285], ["Cu", 3.788, 0.388, 9.286], ["Cu", 5.052, 6.075, 10.363], ["Cu", -0.005, 6.075, 10.363], ["Cu", 2.523, 6.075, 10.363], ["Cu", 1.257, 3.864, 10.964], ["Cu", 6.314, 3.864, 10.964], ["Cu", 3.785, 3.864, 10.965], ["Cu", 2.521, 1.654, 11.389], ["Cu", -0.007, 1.654, 11.389], ["Cu", 5.05, 1.654, 11.389], ["Cu", 1.258, 7.234, 12.112], ["Cu", 3.786, 7.234, 12.112], ["Cu", 6.314, 7.234, 12.112], ["Cu", -0.007, 5.12, 12.716], ["Cu", 5.049, 5.12, 12.716], ["Cu", 2.521, 5.12, 12.716], ["Cu", 6.313, 2.958, 13.246], ["Cu", 3.785, 2.958, 13.246], ["Cu", 1.257, 2.958, 13.246], ["Cu", -0.007, 0.889, 13.875], ["Cu", 5.049, 0.889, 13.876], ["Cu", 2.521, 0.889, 13.875], ["Cu", 3.785, 6.373, 14.493], ["Cu", 6.313, 6.373, 14.494], ["Cu", 1.256, 6.373, 14.493], ["Cu", 2.52, 4.235, 15.049], ["Cu", -0.008, 4.235, 15.048], ["Cu", 5.049, 4.236, 15.048], ["Cu", 3.785, 2.144, 15.663], ["Cu", 1.256, 2.144, 15.663], ["Cu", 6.313, 2.144, 15.663]], "upper_crystal": {"fills_the_heights_above_A": 15.961, "vectors_A": [[-2.5284, 0.0, 0.0], [0.0, -7.5851, 0.0], [1.2642, -2.107, 0.5959]], "atoms_A": [["Cu", 3.785, 2.144, 15.663]]}}, "run_times": ["r²SCAN relaxation of the bulk, in our DFT code (1 atoms): 6 s on 16 vCPUs (AMD EPYC).", "search for the boundary's low forms, on the learned potentials NEP89, PET-MAD-XS and PET-MAD, 3 runs: 1,834 to 1,888 s each on 32 vCPUs (AMD EPYC, Intel Xeon).", "r²SCAN relaxation of a form of the boundary, in our DFT code, 5 runs (153 to 157 atoms): 26 to 38 s each on one H100.", "r²SCAN single points of the grains' perfect crystals, in our DFT code (1 atoms): 19 s on 16 vCPUs (AMD EPYC).", "r²SCAN single point of the bicrystal, in our DFT code, 2 runs (154 to 156 atoms): 90 to 106 s each on one H100.", "r²SCAN single points of the grains' perfect crystals, in our DFT code (1 atoms): 19 s on one H100.", "PBEsol relaxation of the bulk, in our DFT code (1 atoms): 6 s on 16 vCPUs (AMD EPYC).", "PBEsol single point of the bicrystal, in our DFT code (156 atoms): 126 s on one H100.", "PBEsol single points of the grains' perfect crystals, in our DFT code (1 atoms): 21 s on one H100.", "RPBE relaxation of the bulk, in our DFT code (1 atoms): 6 s on 16 vCPUs (AMD EPYC).", "RPBE single point of the bicrystal, in our DFT code (156 atoms): 95 s on one H100.", "RPBE single points of the grains' perfect crystals, in our DFT code (1 atoms): 26 s on one H100.", "r²SCAN transmission in our DFT code, 2 runs (224 to 231 atoms): 86 to 88 s each on one H100.", "PBEsol transmission in our DFT code (231 atoms): 100 s on one H100.", "LAK transmission in our DFT code (231 atoms): 114 s on one H100."]}